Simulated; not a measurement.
{"formula": "LaYIr2Al", "space_group": "Imm2", "property": "plasma frequency and Fermi velocity", "method": {"name": "r²SCAN", "program": "The DFT code and BoltzTraP2 26.3.1", "known_error": "In our tests on 28 metals, its plasma frequencies missed the measured ones by 13% in the median and were mostly too high, most of all in the magnets Fe and FeSn, at 1.7 and 2.6 times the measured."}, "notes": ["BoltzTraP2 interpolated the bands from 2158 irreducible k-points. The sums over the Fermi surface are at 300 K, without spin–orbit coupling. The plasma frequency is Drude's, unscreened. All electrons are taken to have one mean free path λ, which isn't calculated. Correlations that make electrons heavier are left out."], "structure": {"cell": {"a": 4.143, "b": 5.871, "c": 8.741}, "sites": [["La", "2a", 0, 0, 0], ["Y", "2a", 0, 0, 0.3929], ["Ir", "4d", 0, 0.2537, 0.6989], ["Al", "2b", 0, 0.5, 0.1974]], "relaxed_in": "r²SCAN", "starting_structure": "a calculated one from the Open Quantum Materials Database"}, "values": {"plasma_frequency_eV": 2.73, "rms_fermi_velocity_1e5_m_per_s": 3.59, "resistivity_times_mean_free_path_1e-16_ohm_m2": 27.5, "lowest_plasma_frequency_eV": 1.8, "highest_plasma_frequency_eV": 3.98, "resistivity_times_mean_free_path_along_best_axis_1e-16_ohm_m2": 15.5, "resistivity_times_mean_free_path_along_worst_axis_1e-16_ohm_m2": 46.6}, "ground_state": {"method": "r²SCAN", "program": "dft", "energy_above_hull_meV_per_atom": 28, "magnetic_order": "none"}, "notes_on_the_results": {"notes": ["The plasma frequency is 3.98 eV along a, 1.83 along c and 1.80 along b, with a root mean square of 2.73. On their own k-mesh, these sums have 0.47 states per eV and atom at the Fermi level.", "The resistivity times λ is 15.5 × 10⁻¹⁶ Ω m² along a, 43.3 along b and 46.6 along c, with a harmonic mean of 27.5."]}, "run_times": {"this_property": ["r²SCAN single point with band energies, 5 runs (5 atoms, 576 k-points): from 22 s (bands at 136 k-points) to 39 s (bands at 320 k-points) on 4 vCPUs (AMD EPYC), summing to 2.6 min.", "r²SCAN single point with band energies, 2 runs (5 atoms, 576 k-points): 14 s (bands at 820 k-points) and 27 s (bands at 2,158 k-points) on 16 vCPUs (AMD EPYC).", "BoltzTraP2, band interpolation and Boltzmann transport, 4 runs (5 atoms, 4 bands): from 3 s (136 irreducible k-points) to 21 s (2,158 irreducible k-points) on 4 vCPUs (Intel Xeon), summing to 32 s.", "Together these used 23 vCPU-minutes."]}}